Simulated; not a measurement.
{"series": "Loss of NMe3 from Hf(NMe3)Z4 as a neutral molecule, in the gas", "what_changes": "the ligand Z, which stays", "about": "These values are gathered from the members' own records, and the series may have further members that aren't given here. A pair of members is compared in the methods that have both. The methods disagree on it if two put it in opposite orders, each by more than any stated margin, and it's otherwise too close to tell if one is within that margin. Signs are counted likewise. A percentage is null where the mean size is within the margin. Agreement between methods doesn't show that they're right.", "quantities": [{"quantity": "the reaction's enthalpy at 298 K, in kJ/mol", "methods_and_checks": ["Single points, in Gaussian bases, on PBE0-D3(BJ) structures, with shared vibrational and spin–orbit terms. CCSD(T) is in a triple-zeta basis, with MP2's correction to quadruple zeta. A member may never have been made. The check that follows covers only the members that are marked as within it. On 25 measured binding enthalpies of neutral ligands (mostly CO on transition metals, and amines and ethers on group 13), ωB97M-V is off by a mean of 13 kJ/mol (12%), and misses the marks that were set beforehand."], "members": [{"member": "HfF4(NMe3) (Z = F)", "ωB97M-V": 118.1, "PBE0-D3(BJ)": 107.1, "r²SCAN-D4": 112.2, "ωB97M(2)": 122.1, "CCSD(T)": 121.2}, {"member": "HfCl4(NMe3) (Z = Cl)", "ωB97M-V": 103.5, "PBE0-D3(BJ)": 95.0, "r²SCAN-D4": 91.3, "ωB97M(2)": 107.5, "CCSD(T)": 106.5}, {"member": "Hf(NMe2)4(NMe3) (Z = NMe2, dimethylamido)", "ωB97M-V": 44.8, "PBE0-D3(BJ)": 36.1, "r²SCAN-D4": 34.9, "ωB97M(2)": 44.2}, {"member": "Hf(OMe)4(NMe3) (Z = OMe, methoxo)", "ωB97M-V": 78.2, "PBE0-D3(BJ)": 67.7, "r²SCAN-D4": 72.8, "ωB97M(2)": 80.2, "CCSD(T)": 78.9}], "agreement": {"margin": 4.0, "all methods": {"on_each_member's_sign": {"agree": 4, "disagree": 0}, "on_each_pair's_order": {"agree": 6, "disagree": 0}}, "PBE0-D3(BJ) against ωB97M-V": {"on_each_member's_sign": {"agree": 4, "disagree": 0}, "on_each_pair's_order": {"agree": 6, "disagree": 0}, "mean_difference": -9.67, "mean_absolute_difference_as_percent_of_the_mean_size": 11.2, "mean_absolute_difference_in_changes_between_members_as_percent_of_their_mean_size": 3.8}, "r²SCAN-D4 against ωB97M-V": {"on_each_member's_sign": {"agree": 4, "disagree": 0}, "on_each_pair's_order": {"agree": 6, "disagree": 0}, "mean_difference": -8.35, "mean_absolute_difference_as_percent_of_the_mean_size": 9.7, "mean_absolute_difference_in_changes_between_members_as_percent_of_their_mean_size": 10.0}, "ωB97M(2) against ωB97M-V": {"on_each_member's_sign": {"agree": 4, "disagree": 0}, "on_each_pair's_order": {"agree": 6, "disagree": 0}, "mean_difference": 2.35, "mean_absolute_difference_as_percent_of_the_mean_size": 3.1, "mean_absolute_difference_in_changes_between_members_as_percent_of_their_mean_size": 6.4}, "CCSD(T) against ωB97M-V": {"on_each_member's_sign": {"agree": 3, "disagree": 0}, "on_each_pair's_order": {"agree": 3, "disagree": 0}, "mean_difference": 2.27, "mean_absolute_difference_as_percent_of_the_mean_size": 2.3, "mean_absolute_difference_in_changes_between_members_as_percent_of_their_mean_size": 6.0}}}, {"quantity": "the length of the bond that breaks, in Å", "methods_and_checks": ["Relaxed in PBE0-D3(BJ), in the DFT code. On 33 measured gas-phase bond lengths, PBE0-D3(BJ) is off by a mean of 0.009 Å (0.5%), and passes the marks that were set beforehand."], "members": [{"member": "HfF4(NMe3) (Z = F)", "PBE0-D3(BJ)": 2.432}, {"member": "HfCl4(NMe3) (Z = Cl)", "PBE0-D3(BJ)": 2.473}, {"member": "Hf(NMe2)4(NMe3) (Z = NMe2, dimethylamido)", "PBE0-D3(BJ)": 2.636}, {"member": "Hf(OMe)4(NMe3) (Z = OMe, methoxo)", "PBE0-D3(BJ)": 2.464}]}]}